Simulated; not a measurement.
{"formula": "Zn2MnI6", "space_group": "C2/m", "property": "band gap", "method": {"name": "HSE06, without phonons or spin–orbit coupling, but for the values that name the coupling", "program": "dft", "known_error": "We have no test on such magnets, and in our tests on 44 magnetic insulators of 3d metals HSE06 missed the measured gap by 0.7 eV on average."}, "notes": ["Whether the gap is direct is judged in the zone of the magnetic cell, which is twice as large as the crystal's primitive cell and folds its bands.", "Excitations within a partly filled d shell can absorb light far below this gap.", "That is with the moments along c, and is only an estimate, since a magnet's band edges may be other states in the two methods.", "The remaining notes are on the crystal's structure and ground state.", "r²SCAN+U+rVV10 can choose the wrong magnetic order, or give one to a crystal that really has none."], "caution": "The crystal's structure or ground state is in some doubt; see the notes after the results.", "structure": {"cell": {"a": 16.013, "b": 4.106, "c": 11.437, "beta": 121.56}, "sites": [["Zn", "4i", 0.4475, 0, 0.3299], ["Mn", "2a", 0, 0, 0], ["I", "4i", 0.1117, 0, 0.8409], ["I", "4i", 0.3675, 0, 0.4795], ["I", "4i", 0.3704, 0, 0.8311]], "relaxed_in": "r²SCAN+U+rVV10 (U = 1.7 eV on Mn)", "starting_structure": "a calculated one from the Alexandria database"}, "values": {"band_gap_eV": 2.91, "gap_type": "direct", "least_direct_gap_eV": 2.91, "band_gap_with_spin_orbit_eV": 2.87, "sizes_of_the_largest_moments_within_atomic_spheres_μB": {"Mn": 4.6}}, "ground_state": {"method": "r²SCAN+U+rVV10", "program": "dft", "energy_above_hull_meV_per_atom": 41, "band_gap_eV": 2.38, "band_gap_with_spin_orbit_eV": 2.34, "magnetic_order": "antiferromagnetic", "kind_of_order_is_decided_in_this_method": false}, "notes_on_the_results": {"notes": ["The gap with spin–orbit coupling is HSE06's, less the 0.04 eV that the coupling takes from the gap in r²SCAN+U+rVV10 on this structure.", "The remaining notes are on the crystal's structure and ground state.", "The crystal's relaxation began in space group P-1 with 9 atoms in the primitive cell, and ended within 0.03 Å of the higher symmetry of space group C2/m.", "The magnetic order is undecided, since the lowest states are too close to rank with confidence."]}, "run_times": {"this_property": ["HSE06 single point with band energies (18 atoms, 12 k-points, bands at 7 k-points, spin-polarised): 84 s on 32 vCPUs (Intel Xeon)."]}}